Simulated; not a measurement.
{"formula": "BaMgHgBi2", "space_group": "P3m1", "property": "band gap", "method": {"name": "HSE06, without phonons or spin–orbit coupling, but for the values that name the coupling", "program": "dft", "known_error": "In our tests HSE06 closed several narrow gaps, of up to 0.3 eV, and an optical one of 0.75 eV. A zero can also be false where the real crystal has a lower symmetry."}, "structure": {"cell": {"a": 4.886, "c": 8.193}, "sites": [["Ba", "1a", 0, 0, 0], ["Mg", "1b", "1/3", "2/3", 0.3771], ["Hg", "1c", "2/3", "1/3", 0.6324], ["Bi", "1b", "1/3", "2/3", 0.7395], ["Bi", "1c", "2/3", "1/3", 0.2605]], "relaxed_in": "r²SCAN+rVV10", "starting_structure": "a calculated one from the Open Quantum Materials Database"}, "values": {"band_gap_eV": 0.0, "band_gap_with_spin_orbit_eV": 0.0}, "ground_state": {"method": "r²SCAN+rVV10", "program": "dft", "energy_above_hull_meV_per_atom": 63, "band_gap_eV": 0.0, "band_gap_with_spin_orbit_eV": 0.0, "magnetic_order": "none"}, "notes_on_the_results": {"notes": ["The valence and conduction bands overlap, by at least 0.47 eV.", "When HSE06 is made self-consistent with spin–orbit coupling, any gap is still under 0.05 eV."]}, "run_times": {"this_property": ["HSE06 single point with band energies (5 atoms, 144 k-points, bands at 2 k-points): 64 s on 16 vCPUs (Intel Xeon).", "HSE06+SOC single point (5 atoms, 144 k-points): 4.4 min on 16 vCPUs (Intel Xeon).", "Together these used 88 vCPU-minutes."]}}